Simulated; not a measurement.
{"formula": "Cs4CeAc3Se8", "space_group": "R-3m", "property": "magnetic ground state among collinear orders", "method": {"name": "r²SCAN+rVV10", "program": "dft", "known_error": "On compounds of Ce, Yb and the actinides in our tests, it told rightly whether a magnet has a net moment or is an antiferromagnet in 29 of 41, and gave moments to 30 of 43 that have no magnetic order."}, "notes": ["The moments are spins alone, and a site's is that within a sphere whose radius is about 0.4 of its atom's shortest bond.", "The values with spin–orbit coupling rest on a further run, with no atom moved and the spins started along c. All the others leave it out. A small change in Ce's spin doesn't show that the coupling matters little.", "r²SCAN leaves the 4f electron of trivalent Ce at the Fermi level, which can make an insulator a metal. A partly filled 4f shell has several states in r²SCAN, and a calculation can end in one that is up to 0.1 eV per atom above the lowest.", "The moment on Ce is the spin alone, without the orbital moment, which opposes the spin and is usually larger."], "caution": "Some of these results are doubtful; see the notes after them.", "values": {"magnetic_order": "ferromagnetic", "kind_of_order_is_decided_in_this_method": false, "net_moment_μB_per_formula_unit": 1.0, "magnetisation_T": 0.019, "site_moments_μB": {"Ce": 1.02}, "with_spin_orbit": {"sizes_of_spin_moments_μB": {"Ce": 1.01}, "net_spin_moment_μB_per_formula_unit": 0.99}, "without_it_on_the_same_k_points": {"sizes_of_spin_moments_μB": {"Ce": 1.02}, "net_spin_moment_μB_per_formula_unit": 1.0}, "list_of_orders": [{"order": "spins opposed in 2/3 of the Ce–Ce pairs at 9.10 Å and 2/3 at 9.86 Å", "energy_meV_per_magnetic_atom": -0.1}, {"order": "spins opposed in 2/3 of the Ce–Ce pairs at 9.10 Å and 1/3 at 9.86 Å", "energy_meV_per_magnetic_atom": -0.1}, {"order": "spins opposed in none of the Ce–Ce pairs at 9.10 Å and all at 9.86 Å", "energy_meV_per_magnetic_atom": -0.1}, {"order": "parallel spins", "energy_meV_per_magnetic_atom": 0}]}, "structure": {"cell": {"a": 9.101, "c": 25.023}, "sites": [["Cs", "3a", 0, 0, 0], ["Cs", "9e", 0.5, 0, 0], ["Ce", "3b", 0, 0, 0.5], ["Ac", "9d", 0.5, 0, 0.5], ["Se", "6c", 0, 0, 0.2335], ["Se", "18h", 0.1622, 0.8378, 0.5653]], "relaxed_in": "r²SCAN+rVV10", "starting_structure": "a calculated one from the Alexandria database"}, "ground_state": {"method": "r²SCAN+rVV10", "program": "dft", "energy_above_hull_meV_per_atom": 4}, "notes_on_the_results": {"notes": ["By their coarse meshes of k-points, the list's energies can be several meV off.", "The magnetic order is undecided, since the lowest states are too close to rank with confidence. One of them has opposed spins and no net moment, and the values are for another. The spins lie 9.1 Å or more apart and hardly couple, so they would be paramagnetic at all but the lowest temperatures.", "No state is clearly lower than this one, of those found from five collinear starts. The list's distances and energies, per Ce, are from rougher runs with fewer k-points, on the structure relaxed from parallel spins. With the full k-points, and relaxed only where that promised a gain, the best other state lies 0.1 meV per Ce lower. That is so slight that parallel spins are shown by convention. The list leaves out the state without moments, which lies at +713.", "Beside the open 4f shell of trivalent Ce, the gap in r²SCAN+rVV10 usually opens at the 4f levels, and one of this size was typically a third of HSE06's in our tests."]}}